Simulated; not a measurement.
{"formula": "Ca2MgPt4Zn3", "space_group": "P-4m2", "property": "electric field gradients and quadrupole couplings", "method": {"name": "r²SCAN", "program": "dft", "known_error": "These runs use's own PAW data, which differ from the ground state's."}, "notes": ["The gradients are for atoms at rest. Vzz is the tensor's principal value of largest size. A coupling is the size of eQVzz/h, for the isotope's tabulated quadrupole moment Q (Stone, IAEA, INDC(NDS)-0833, 2021). A site's number counts its element's sites in the structure's order.", "Spin–orbit coupling is left out, which can move the gradients at and beside Pt. In our tests it moved some heavy elements' by next to nothing, and Bi's in Bi₂Se₃ by over half."], "caution": "Some of these results are doubtful; see the notes after them.", "values": {"sites": {"Ca": {"Vzz_1e21_V_per_m2": 0.74, "asymmetry": 0.08, "isotope": "43Ca", "quadrupole_coupling_size_MHz": 0.729, "highest_NQR_line_MHz": 0.156}, "Mg": {"Vzz_1e21_V_per_m2": 0.27, "asymmetry": 0.0, "isotope": "25Mg", "quadrupole_coupling_size_MHz": 1.29, "highest_NQR_line_MHz": 0.388}, "Pt1": {"Vzz_1e21_V_per_m2": 22.1, "asymmetry": 0.0, "Vzz_axis": "along c"}, "Pt2": {"Vzz_1e21_V_per_m2": 22.1, "asymmetry": 0.0, "Vzz_axis": "along c"}, "Pt3": {"Vzz_1e21_V_per_m2": -16.8, "asymmetry": 0.64, "Vzz_axis": "along c (towards a neighbouring Zn)"}, "Zn1": {"Vzz_1e21_V_per_m2": 0.9, "asymmetry": 0.0, "isotope": "67Zn", "quadrupole_coupling_size_MHz": 2.66, "highest_NQR_line_MHz": 0.798}, "Zn2": {"Vzz_1e21_V_per_m2": -4.74, "asymmetry": 0.02, "isotope": "67Zn", "quadrupole_coupling_size_MHz": 14.0, "highest_NQR_line_MHz": 4.2}}}, "structure": {"cell": {"a": 4.137, "c": 10.942}, "sites": [["Ca", "2g", 0, 0.5, 0.2636], ["Mg", "1a", 0, 0, 0], ["Pt", "1c", 0.5, 0.5, 0.5], ["Pt", "1d", 0, 0, 0.5], ["Pt", "2g", 0, 0.5, 0.8565], ["Zn", "1b", 0.5, 0.5, 0], ["Zn", "2g", 0, 0.5, 0.6313]], "relaxed_in": "r²SCAN", "starting_structure": "a calculated one from the Alexandria database"}, "ground_state": {"method": "r²SCAN", "program": "dft", "energy_above_hull_meV_per_atom": 54, "magnetic_order": "none"}, "notes_on_the_results": {"notes": ["By Löwdin's projections in the DFT code, Pt1's d orbitals hold 9.27 electrons, and dxy + dx²−y² − (dxz + dyz)/2 − dz² is −0.07, with z along the axis of Vzz; Pt2's d orbitals hold 9.27 electrons, and dxy + dx²−y² − (dxz + dyz)/2 − dz² is −0.06, with z along the axis of Vzz; Pt3's d orbitals hold 9.43 electrons, and dxy + dx²−y² − (dxz + dyz)/2 − dz² is +0.04, with z along the axis of Vzz. These counts move charge from anions to cations, so they compare only between sites with like neighbours, and to about 0.03 electron. A positive imbalance makes Vzz more positive, but uneven p orbitals, which aren't counted, often outweigh it.", "The gradient at Pt1, Pt2 and Pt3 is what is left of large parts that cancel.", "At Ca, Mg, Zn1 and Zn2, a coarser mesh of k-points may change the gradient by up to a quarter, or by 0.04 × 10²¹ V/m² where it is small.", "We haven't compared a gradient at Pt1, Pt2 and Pt3 with measurement, so the known error doesn't cover it."]}, "run_times": {"this_property": ["r²SCAN single point with electric field gradients (10 atoms, 2,000 k-points): 78 s on 4 vCPUs (Intel Xeon).", "r²SCAN single point with electric field gradients on a coarser k-mesh as a check (10 atoms, 968 k-points): 78 s on 4 vCPUs (Intel Xeon).", "r²SCAN single point (10 atoms, 432 k-points): 35 s on 4 vCPUs (AMD EPYC).", "Together these used 13 vCPU-minutes."]}}